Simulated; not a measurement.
{"material": "amorphous Ta₄₀W₄₀Si₁₀C₁₀", "nominal_atomic_percent": {"C": 10, "Si": 10, "Ta": 40, "W": 40}, "how_its_cells_were_made": "The learned potential PET-MAD-S 1.6 cooled 6 melts of about 100 atoms (starting temperature 4500 K) at 120 K/ps, with its pressure corrected to DFT's, to 45% of their starting temperature, and then to 300 K in a few ps. VASP, in r²SCAN at one k-point, without spin, then relaxed each glass's atoms and volume at 0 K. So fast a quench leaves more disorder than a real glass has, and the composition may really crystallise or unmix.", "cell": "Number 4 of 6. One cell's values scatter about the glass's.", "atoms_in_the_cell": {"C": 10, "Si": 10, "Ta": 40, "W": 40}, "structure": {"method": "A learned potential's quench, relaxed in r²SCAN by VASP.", "cubic_cell_side_angstrom": 11.645, "positions_angstrom": {"C": [[7.3, 0.7, 9.39], [8.86, 8.34, 3.99], [10.48, 2.94, 5.25], [6.31, 0.54, 0.7], [7.43, 3.82, 9.73], [10.56, 9.9, 9.48], [3.2, 7.92, 1.79], [1.68, 4.81, 10.45], [2.72, 6.8, 5.51], [4.24, 5.67, 8.02]], "Si": [[2.76, 2.91, 1.56], [10.93, 4.94, 5.18], [7.67, 7.38, 0.88], [2.05, 7.21, 8.83], [11.4, 7.22, 0.42], [8.37, 8.27, 8.44], [7.96, 3.58, 1.26], [5.93, 3.22, 6.04], [5.78, 8.52, 5.51], [7.41, 10.86, 6.0]], "Ta": [[2.94, 1.19, 3.56], [6.27, 6.85, 7.84], [10.67, 1.68, 9.45], [1.34, 3.12, 5.6], [6.29, 2.19, 10.68], [2.34, 7.07, 11.47], [6.68, 8.38, 10.25], [5.64, 4.02, 8.44], [2.12, 11.44, 10.06], [3.62, 5.59, 1.77], [10.43, 2.25, 0.99], [10.86, 7.68, 4.79], [10.88, 8.41, 7.78], [5.12, 8.06, 0.98], [8.48, 0.53, 11.18], [10.94, 1.13, 3.81], [3.83, 7.82, 7.0], [6.27, 5.66, 2.43], [8.34, 5.81, 9.42], [8.61, 6.08, 3.95], [3.76, 3.94, 11.08], [10.37, 10.55, 5.82], [6.43, 5.1, 11.29], [4.19, 3.8, 3.94], [0.96, 6.2, 6.75], [6.25, 5.83, 5.27], [0.87, 4.83, 0.77], [8.78, 10.96, 8.44], [7.45, 9.99, 1.0], [11.54, 5.95, 9.74], [10.95, 3.95, 7.88], [5.77, 1.06, 4.47], [1.28, 2.53, 10.86], [9.51, 8.7, 10.9], [2.89, 10.03, 2.92], [3.85, 0.9, 0.4], [9.45, 6.24, 6.95], [5.61, 11.01, 10.36], [5.44, 2.64, 1.81], [6.07, 0.88, 7.63]], "W": [[9.81, 8.31, 2.17], [9.43, 5.66, 0.6], [3.68, 1.99, 6.37], [1.27, 7.63, 2.49], [4.02, 10.5, 5.33], [8.35, 1.38, 5.35], [8.23, 2.39, 8.39], [6.14, 9.64, 7.77], [3.75, 5.07, 6.17], [1.52, 1.78, 8.0], [3.76, 11.2, 7.83], [10.66, 1.49, 6.7], [0.84, 3.31, 3.01], [2.35, 4.39, 8.54], [9.59, 3.45, 3.41], [3.15, 9.81, 0.35], [8.57, 3.92, 6.12], [7.91, 1.15, 2.29], [1.56, 11.6, 5.64], [10.0, 11.08, 1.63], [3.8, 8.92, 9.67], [0.05, 10.09, 3.44], [0.53, 9.6, 0.9], [10.93, 5.7, 2.7], [6.86, 8.28, 3.26], [5.41, 11.07, 2.33], [9.49, 3.69, 10.57], [3.88, 1.89, 9.31], [7.05, 3.47, 3.8], [8.51, 10.55, 3.7], [1.85, 9.52, 7.56], [4.1, 7.28, 3.87], [11.13, 11.37, 10.95], [1.73, 8.63, 5.08], [4.44, 6.39, 9.88], [0.71, 8.89, 10.08], [1.19, 0.58, 1.39], [0.04, 11.1, 8.18], [8.27, 8.51, 5.94], [1.7, 5.6, 4.09]]}}, "density": {"method": "The volume that VASP's r²SCAN gave after the learned potential's quench.", "known_error": "Against 31 measured amorphous metals it was 3% high on average, and its root-mean-square error in a change was 9%.", "g_per_cm3": 15.8}, "resistivity": {"method": "Calculated by the Kubo–Greenwood formula, in r²SCAN without spin, by our plane-wave PAW DFT code, at 500 eV on a shifted 3×3×3 mesh. The formula's delta function is broadened to a half-width of 0.1 eV at 1/e of its height. The conductivity is averaged over the axes. The structure is VASP's relaxed one, with no thermal motion, so the temperature enters only by the Fermi function. Spin–orbit coupling, localisation beyond the cell, and a real sample's impurities, voids and surfaces are left out.", "known_error": "It narrowly missed our bar on 93 measured amorphous metals with under 40% of Mn, Fe and Co. It was about 10% low on average, and the root-mean-square error of the logarithm was 26% (32% among films), against 53% for one constant. By a split made afterwards, the 71 that are based on transition metals give 21% against 28%, with 83% of clearly different pairs in the right order, where our bar is 85%. All ten that measure over 300 µΩ cm came out at 0.4 to 0.7 of that. Only one of the 93 held nitrogen, and none was a boride or phosphide of an early transition metal.", "cautions": ["Some of these results are doubtful; see the notes after them."], "at_300_k_microohm_cm": 163.0, "at_other_broadenings_microohm_cm": {"0.05 eV": 169.0, "0.2 eV": 167.0, "0.4 eV": 165.0}, "notes_on_the_results": {"cautions": ["In this cell, the program found no broadening at which the conductivity is level at 300 K.", "Among the checked alloys that were calculated at 100 to 200 µΩ cm, one constant did as well as this method (22%), so a small difference from another such alloy may not be real."]}}, "density_of_states": {"method": "Our sums over the same levels, in r²SCAN without spin, by our plane-wave PAW DFT code, each broadened by exp(−x²/s²) with s = 0.15 eV, and counting both spins.", "known_error": "It wasn't checked against measurements. A measured Sommerfeld coefficient is larger than the bare one, by the electrons' coupling to vibrations and spins.", "at_the_fermi_level_per_ev_and_atom": 0.55}, "run_times": ["r²SCAN ground state and Kubo–Greenwood sums in our DFT code (100 atoms): 222 s on 16 vCPUs (AMD EPYC)."]}